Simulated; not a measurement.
{"formula": "Ba2Cu3O4Cl2", "space_group": "I4/mmm", "property": "relaxed structure and ground state", "method": {"name": "BLYP", "program": "dft", "in_general": "The crystal is relaxed with density functional theory in a plane-wave PAW code, using BLYP, a GGA functional, with spin. DFT starts from a learned potential's guess (PET-MAD or PET-OMat) where that lies near the starting structure, and from the starting structure too where the guess goes far. A few collinear magnetic orders are tried wherever a moment survives, and the relaxation keeps the starting symmetry unless such an order lowers it. All this is at 0 K, for perfectly ordered crystals, without zero-point energy, spin–orbit coupling, a Hubbard U or long-range dispersion forces.", "caveats": ["The ground state's runs didn't search the filling of the open d or f shell, so a state of lower energy, perhaps with a gap, may have been missed."]}, "values": {"volume_Å3_per_atom": 21.27, "density_g_per_cm3": 4.26, "formation_energy_eV_per_atom": -1.658, "band_gap_eV": 0.0, "magnetic_order": "ferromagnetic", "net_spin_moment_μB_per_formula_unit": 0.78, "largest_atomic_spin_moment_μB": 0.41}, "structure": {"cell": {"a": 5.605, "c": 14.899}, "sites": [["Ba", "4e", 0, 0, 0.3636], ["Cu", "2a", 0, 0, 0], ["Cu", "4c", 0, 0.5, 0], ["O", "8h", 0.2452, 0.2452, 0], ["Cl", "4d", 0, 0.5, 0.25]], "relaxed_in": "BLYP", "starting_structure": "a measured one from the Crystallography Open Database", "before_relaxation": {"space_group": "I4/mmm", "cell": {"a": 5.517, "c": 13.808}, "sites": [["Ba", "4e", 0, 0, 0.36], ["Cu", "2a", 0, 0, 0], ["Cu", "4c", 0, 0.5, 0], ["O", "8h", 0.25, 0.25, 0], ["Cl", "4d", 0, 0.5, 0.25]]}}, "measured": ["Measured at an unlisted temperature: a = 5.517 Å and c = 13.808 Å (Kipka and Müller-Buschbaum, Zeitschrift für anorganische und allgemeine Chemie, 1976; COD 2002172). The relaxed volume is 11.4% larger. In the measured cell, the relaxed fractional coordinates put every atom within 0.05 Å of its measured place."], "notes_on_the_results": {"notes": ["Relaxed Ba₂Cu₃O₄Cl₂: space group I4/mmm, 11 atoms in the primitive cell, 21.27 Å³ per atom, 4.26 g/cm³", "Neighbours: Ba has 4 O at 2.87 Å and 4 Cl at 3.27 Å. Cu1 has 4 O at 1.94 Å [CuO₄ square]. Cu2 has 4 O at 1.98 Å [CuO₄ square]. O has 3 Cu (1 at 1.94 and 2 at 1.98 Å) and 2 Ba at 2.87 Å. Cl has 4 Ba at 3.27 Å. The shortest Cu–Cu distance is 2.80 Å and Ba–Cu 3.46 Å.", "Formation energy: −1.658 eV per atom, from bcc Ba (space group Im-3m), fcc Cu (space group Fm-3m), O₂ molecules and Cl₂ molecules.", "Magnetism: undecided, since the lowest states are too close to rank with confidence. One has opposed spins and no net moment, and the results here are for another, which is ferromagnetic, with a net moment of 0.78 μB per formula unit (μ₀M = 0.039 T). The moments within atomic spheres, whose radii are about 0.4 of each atom's shortest bond and so grow with it, are Cu1 0.41, Cu2 0.03, O 0.07 μB.", "No state is clearly lower than this one, of those found from 18 collinear starts. On the structure relaxed from parallel spins, rougher runs with fewer k-points give the states these energies in meV per magnetic atom, by the share of pairs that are opposed: half of Cu1–Cu2 at 2.80 Å, all of Cu2–Cu2 at 3.96 Å and none of Cu1–Cu1 at 5.60 Å (0.3 μB on Cu), −3.4; parallel, 0; this order, 0.0. With each relaxed and with the full k-points, the lowest of them lies 0.9 meV per magnetic atom below this state, which is too little to count. The list leaves out further states, from +7.9 up. The atoms that count as magnetic here are 1/3 of the Cu.", "Band gap (BLYP): none, so it is a metal. Its electrons could fill whole bands, but these overlap the next by at least 0.93 eV. The density of states at the Fermi level, averaged over about 0.1 eV, is 0.24 per eV per atom. Its spin polarisation is 45%, in favour of the majority spin."]}, "run_times": {"this_calculation": ["BLYP single point, 22 runs: from 4 s (11 atoms, 75 k-points, light settings) to 33 s (11 atoms, 392 k-points, spin-polarised) on 4 vCPUs, summing to 4.9 min.", "BLYP single point (22 atoms, 196 k-points, spin-polarised): 78 s on 16 vCPUs (AMD EPYC).", "BLYP relaxation (11 atoms, 200 k-points, spin-polarised, 6 steps): 20 s on 16 vCPUs (Intel Xeon).", "BLYP single point with band energies (11 atoms, 392 k-points, bands at 99 k-points, spin-polarised): 18 s on 16 vCPUs (AMD EPYC).", "Together these used 51 vCPU-minutes."]}}